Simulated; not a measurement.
{"formula": "Tl3InCl6", "space_group": "P4_2/m", "property": "relaxed structure and formation energy", "method": {"name": "r²SCAN+rVV10", "program": "our DFT code"}, "notes": ["A learned potential took the relaxation's first steps, and DFT finished it. No distortion of lower symmetry was looked for, except any that an order of spins or orbitals brings, so the crystal may be unstable against one.", "The values with spin–orbit coupling rest on a further run, with no atom moved. All the others leave it out. In our tests on six compounds, our DFT code and VASP differed by 0.01 eV per atom on average in the coupling's effect on the formation energy.", "The hull is built from a list of measured and predicted phases of these elements, in the same method. Most of those were relaxed by a learned potential and then loosely by DFT, which in a few left the potential's cell as it was.", "Without spin–orbit coupling, which lowers free atoms of Tl, Pb, Bi and Po, the cohesive energy is too high.", "A label such as Tl1 counts that element's sites, in the structure's order.", "The formation energy is relative to hcp Tl, fcc In and Cl₂ molecules.", "Without spin–orbit coupling, the gap in r²SCAN+rVV10 of a halide of Tl or Pb is typically about 10% too narrow.", "With spin–orbit coupling a gap in r²SCAN+rVV10 is usually too narrow, so it needn't be nearer the real one than the gap without."], "values": {"formation_energy_eV_per_atom": -1.358, "energy_above_hull_meV_per_atom": 0, "cohesive_energy_eV_per_atom": 3.12, "band_gap_eV": 3.38, "gap_is_direct": false, "least_direct_gap_eV": 3.47, "density_g_per_cm3": 5.71, "volume_Å3_per_atom": 27.33, "magnetic_order": "none", "formation_energy_with_spin_orbit_eV_per_atom": -1.301, "band_gap_with_spin_orbit_eV": 3.23, "least_direct_gap_with_spin_orbit_eV": 3.32, "dimensions_of_bonding": 3, "is_polar": false, "nearest_neighbours_Å": {"In–Cl": 2.52, "Tl–Cl": 3.15}, "neighbours": {"Tl1": "8 Cl (4 at 3.24 and 4 at 3.26 Å) and 2 Tl at 3.59 Å [TlCl₈ cube]", "Tl2": "10 Cl at 3.15 to 3.61 Å", "In": "6 Cl (2 at 2.52 and 4 at 2.53 Å) [InCl₆ octahedron]", "Cl1": "1 In at 2.52 Å and 4 Tl (1 at 3.15, 1 at 3.16 and 2 at 3.61 Å)", "Cl2": "1 In at 2.53 Å and 5 Tl at 3.24 to 3.61 Å"}, "lowest_mixture_of_other_formulas": [{"formula": "Tl2InCl5", "space_group": "C2/c", "share_of_atoms": 0.8, "formation_energy_eV_per_atom": -1.357, "structure_is_from": "Alexandria"}, {"formula": "TlCl", "space_group": "Pm-3m", "share_of_atoms": 0.2, "formation_energy_eV_per_atom": -1.214, "structure_is_from": "the Materials Project"}], "energy_above_that_mixture_meV_per_atom": -29}, "structure": {"cell": {"a": 8.73, "c": 7.172}, "sites": [["Tl", "2a", 0, 0, 0], ["Tl", "4j", 0.4143, 0.2354, 0], ["In", "2c", 0, 0.5, 0], ["Cl", "4j", 0.28, 0.5722, 0], ["Cl", "8k", 0.0617, 0.304, 0.2479]], "relaxed_in": "r²SCAN+rVV10", "before_relaxation": {"source": "a guess, made by putting other elements into another crystal's structure, and relaxing or resizing it with learned potentials", "space_group": "P4_2/m", "cell": {"a": 8.833, "c": 7.275}, "sites": [["Tl", "2a", 0, 0, 0], ["Tl", "4j", 0.4192, 0.2336, 0], ["In", "2c", 0, 0.5, 0], ["Cl", "4j", 0.2776, 0.5682, 0], ["Cl", "8k", 0.0583, 0.3049, 0.2464]]}}, "notes_on_the_results": {"notes": ["Through its 8 Cl, Tl1 shares faces with 4 Tl, edges with 6 Tl and 2 In, and corners with 4 Tl and 4 In. Through its 10 Cl, Tl2 shares faces with 6 Tl and 3 In, edges with 4 Tl, and corners with 8 Tl and 1 In. Through its 6 Cl, In shares faces with 6 Tl, edges with 2 Tl, and corners with 6 Tl.", "Another structure of this formula, one from OQMD in space group P2_1/c, lies 27 meV per atom above the crystal.", "The relaxed crystal is itself among the listed phases, one built by analogy with a form of Tl₃BiCl₆.", "No moments survive from a start with parallel spins.", "The band gap is indirect, from R to X. The least direct gap lies at X."], "on_the_method": {"known_error": "On compounds with a large volume per atom in our tests, it missed measured formation enthalpies by 0.06 eV per atom and volumes by 1.7% on average. Its competing phases and elements may have used any of our builds. Put on one zero, their energies agreed within 0.13 meV per atom in nine of ten, but about one magnetic run in fifty ended in another state."}}, "run_times": {"relaxation_and_ground_state": ["The learned potential PET-MAD, first guess at the structure, which DFT may not use (20 atoms): 15 s on 4 vCPUs (Intel Xeon).", "Our DFT code, r²SCAN+rVV10 single point, 2 runs (20 atoms): 16 s (3×3×3 k-mesh) and 31 s (16 k-points, spin-polarised) on 4 vCPUs (Intel Xeon).", "Our DFT code, r²SCAN+rVV10 relaxation, 2 runs (20 atoms): 13 s (72 k-points, 2 steps) and 16 s (16 k-points, 6 steps) on 16 vCPUs (Intel Xeon).", "Our DFT code, r²SCAN+rVV10 single point with band energies, 2 runs (20 atoms, 16 k-points): 12 s (bands at 28 k-points) and 14 s (bands at 32 k-points) on 16 vCPUs (Intel Xeon).", "Our DFT code, r²SCAN+rVV10+SOC single point with band energies, 2 runs (20 atoms, 3×3×3 k-mesh): 19 s (bands at 10 k-points) and 20 s (with a search for the band edges over many further k-points) on 16 vCPUs (Intel Xeon).", "Together these used 29 vCPU-minutes."]}}